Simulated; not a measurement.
{"formula": "Ca2MgSbAs", "space_group": "Cmc2_1", "property": "lattice thermal conductivity", "of": {"temperature_K": 300}, "method": {"name": "the phonons' Boltzmann equation with three-phonon, four-phonon and isotope scattering, and wave-like tunnelling between branches, on forces from r²SCAN+rVV10", "program": "The DFT code, phono3py 4.13 and FourPhonon 1.3, with our own scripts for the force constants", "known_error": "In our test of r²SCAN near 300 K on 44 crystals that are bonded in three dimensions, it lay typically 13% above single crystals' measured values and 50% above polycrystals', and one in ten was off by a factor of 2."}, "notes": ["The crystal is taken as perfectly ordered, and any mixing of its elements on one kind of site, as in a solid solution, would usually lower the conductivity, and greatly if their masses differ widely.", "The conductivity is a mean over directions, for the perfect lattice as it is at 0 K, whether or not that survives to this temperature.", "The force constants were fitted to the forces in 142 randomly displaced supercells, with Born charges found by perturbation theory with r²SCAN.", "The strongest bonds set the cubic forces' share, which says little of a loosely held atom.", "The carriers' medians are weighted by the heat that each mode carries, and that of the free path needn't be the product of the other two. These medians follow whichever modes still carry the heat, so more scattering can raise them.", "Branches are counted from the lowest at each wavevector.", "The phonons' mesh has 810 wavevectors, and a listed mode's share of the heat is that of all its equivalent wavevectors together. The modes nearest Γ also stand for the longer waves that the mesh misses, so their shares, and those of the lowest frequencies, depend on the mesh.", "Tunnelling between branches is in the conductivity, and is left out of the shares of the heat and of the medians.", "An element's sites are numbered in the order in which the structure lists them.", "Wavevectors q are in the reciprocal axes of the conventional cell. After ≡ comes the shortest equivalent one.", "The values leave out spin–orbit coupling.", "The remaining notes are on the crystal's structure and ground state.", "The gap in r²SCAN+rVV10 is typically 20 to 30% too narrow, by our tests.", "With spin–orbit coupling a gap in r²SCAN+rVV10 is usually too narrow, so it needn't be nearer the real one than the gap without."], "values": {"conductivity_W_per_m_K": 3.0, "conductivity_by_axis_W_per_m_K": {"a": 4.0, "b": 2.4, "c": 2.8}, "isotopically_pure_conductivity_W_per_m_K": 3.1, "conductivity_in_100_nm_grains_W_per_m_K": 2.1, "conductivity_by_axis_within_one_100_nm_grain_W_per_m_K": {"a": 2.9, "b": 1.5, "c": 1.8}, "frequency_below_which_heat_is_carried_in_100_nm_grains_cm-1": {"50%": 60, "90%": 132}, "percent_of_heat_by_the_lowest_three_branches_in_100_nm_grains": 62, "lattice_thermal_diffusivity_mm2_per_s": 2.1, "isochoric_heat_capacity_MJ_per_m3_K": 1.42, "heat_carriers": {"median_free_path_nm": 32, "median_speed_km_per_s": 2.3, "median_lifetime_ps": 12, "percent_of_heat_capacity_that_carries_half_the_heat": 1.1}, "frequency_below_which_heat_is_carried_cm-1": {"50%": 46, "90%": 114}, "percent_of_heat_by_frequency_cm-1": {"0 to 20": 9, "20 to 40": 32, "40 to 60": 22, "60 to 80": 14, "80 to 100": 8, "100 to 120": 7, "120 to 140": 3, "140 to 160": 2, "over 160": 3}, "percent_of_heat_by_branch": {"1": 24, "2": 21, "3": 27, "4": 5, "5": 4, "6": 3, "7 to 30": 16}, "modes_that_carry_the_most_heat": [{"branch": 3, "at": "q = (0, 0, 1/9)", "equivalent_wavevectors": 2, "frequency_cm-1": 20, "speed_km_per_s": 4.0, "lifetime_ps": 100, "percent_of_heat": 3.2}, {"branch": 3, "at": "q = (1/15, 0, 0)", "equivalent_wavevectors": 2, "frequency_cm-1": 26, "speed_km_per_s": 5.0, "lifetime_ps": 58, "percent_of_heat": 3.0}, {"branch": 3, "at": "q = (0, 1/3, 1/9)", "equivalent_wavevectors": 4, "frequency_cm-1": 36, "speed_km_per_s": 4.0, "lifetime_ps": 39, "percent_of_heat": 2.8}, {"branch": 3, "at": "q = (0, 1/3, 0)", "equivalent_wavevectors": 2, "frequency_cm-1": 30, "speed_km_per_s": 4.3, "lifetime_ps": 46, "percent_of_heat": 2.6}, {"branch": 1, "at": "q = (1/15, 0, 1/9)", "equivalent_wavevectors": 4, "frequency_cm-1": 18, "speed_km_per_s": 2.4, "lifetime_ps": 110, "percent_of_heat": 2.4}, {"branch": 2, "at": "q = (1/15, 1/3, 1/9)", "equivalent_wavevectors": 8, "frequency_cm-1": 27, "speed_km_per_s": 2.6, "lifetime_ps": 38, "percent_of_heat": 2.0}, {"branch": 3, "at": "q = (1/15, 0, 1/9)", "equivalent_wavevectors": 4, "frequency_cm-1": 35, "speed_km_per_s": 5.0, "lifetime_ps": 22, "percent_of_heat": 1.9}, {"branch": 1, "at": "q = (0, 1/3, 0)", "equivalent_wavevectors": 2, "frequency_cm-1": 16, "speed_km_per_s": 2.4, "lifetime_ps": 110, "percent_of_heat": 1.8}], "heat_capacity_weighted_anharmonic_linewidth_percent_of_frequency": 1.3, "cubic_forces_at_classical_thermal_displacements_percent_of_harmonic": 18, "four_phonon_percent_of_heat_carrying_phonons_scattering": 4, "tunnelling_percent_of_conductivity": 4}, "structure": {"cell": {"a": 4.403, "b": 16.458, "c": 7.62}, "sites": [["Ca", "4a", 0, 0.0389, 0], ["Ca", "4a", 0, 0.2107, 0.368], ["Mg", "4a", 0, 0.4003, 0.1655], ["Sb", "4a", 0, 0.4319, 0.7937], ["As", "4a", 0, 0.1758, 0.7544]], "relaxed_in": "r²SCAN+rVV10", "starting_structure": "a calculated one from the Open Quantum Materials Database"}, "ground_state": {"method": "r²SCAN+rVV10", "program": "dft", "energy_above_hull_meV_per_atom": 11, "magnetic_order": "none"}, "notes_on_the_results": {"notes": ["The conductivity would be 5% higher without four-phonon scattering, and 1% lower in the relaxation-time approximation.", "Our own correction for the longest sound waves, which phono3py's mesh samples poorly, gives 12% of the conductivity.", "The grains' walls are taken to scatter every phonon. The conductivity in grains includes 0.11 W/(m K) of tunnelling, which was calculated again with the walls' scattering added to the modes' widths. The values by axis within one grain include tunnelling.", "Tunnelling isn't calculated again for the mean values without four-phonon scattering and with one isotope of each element, but is held at 0.11 W/(m K).", "By the fitted force constants, the lowest optical mode at Γ is 65 cm⁻¹, moving the atoms mostly along b, with 53% of its kinetic energy on Sb, 23% on As and 20% on Ca (13% on Ca2); and the lowest mode of the waves that double the cell, at the zone-boundary point q = (1, 0, 0) ≡ (0, 1, 0), is 40 cm⁻¹, moving the atoms mostly along c, with 58% of its kinetic energy on Sb, 21% on Ca (17% on Ca1) and 13% on As. Under 40 cm⁻¹ the fit can be off by tens of cm⁻¹, and can hide a weak instability. A mode can be low because its atoms are heavy, so these shares needn't show which atom is held most loosely.", "A separate calculation of its harmonic spectrum, by frozen waves, found no imaginary mode at its own wavevectors."]}, "run_times": {"this_property": ["Drawing of randomly displaced supercells: 1 s on 4 vCPUs (AMD EPYC).", "r²SCAN+rVV10 single point, 146 runs: from 7 s (30 atoms, 2×2×2 k-mesh) to 31 s (50 atoms, 18 k-points) on 16 vCPUs, summing to 31 min.", "r²SCAN DFPT permittivity and Born charges with their ground state (10 atoms, 48 k-points, 162-point k-mesh for the density and further k-points of its own for the field's response): 82 s on 16 vCPUs (AMD EPYC).", "phono3py and FourPhonon, phonon Boltzmann transport with three-phonon scattering and randomly sampled four-phonon processes, after a fit of force constants to given forces (10 atoms, 810 three-phonon q-points): 3.2 min on 16 vCPUs (AMD EPYC).", "Together these used 9.6 vCPU-hours."]}}